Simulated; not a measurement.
{"layers_of": "SiF", "formula": "SiF", "series": "Only the coverage changes.", "face": "TaSi₂(10-12)", "about": "Part of a network of reactions for the thermal atomic layer deposition of TaSi2 on itself. The slab was cut from the crystal at rev-vdW-DF2's lattice (a = 4.800, c = 6.586 Å), and is 7.6 Å thick, with its lowest 52% of atoms held and Si outermost. In rev-vdW-DF2 it had the lowest surface energy of 24 endings of 6 low-index faces that aren't polar, each in its smallest cell, at chemical potentials midway between those of the film's equilibria with its two neighbouring solids. In rev-vdW-DF2's tests of this slab with Cl, CO and an adatom, a finer k-mesh than the energies' moved an energy of adsorption by up to 0.009 eV (0.6%), a wider cell (where the site was the same) by 0.01 eV (0.7%), and more held layers by 0.06 eV (3.8%), where the percentages are of those energies' mean size.", "method": "Plane-wave PAW DFT in our DFT code. rev-vdW-DF2 made the structures and vibrations, from starts that learned potentials proposed, and r²SCAN+rVV10, optB88-vdW and RPBE are single points on those structures. optB88-vdW is close kin to rev-vdW-DF2, so their agreement shows little. RPBE has no dispersion, so it binds large fragments too weakly, to the slab and to each other. A star marks what is adsorbed. Energies are electronic, with no zero-point energy unless they say so. PET-MAD ran with D3 dispersion. The slab is Ta27Si60, with its lowest 45 atoms held, in a cell of 1.53 nm² by 25 Å, with a dipole correction. Its k-mesh is 2×2 shifted for structures and 3×3 shifted for energies, which are extrapolated from a Gaussian smearing of 0.2 eV. Each energy had a search for lower electronic states. rev-vdW-DF2's also tested for a magnet, and the other methods have spin only where it found one. Each layer is the lowest that was found with every copy whole and touching the slab, and with no atom of the slab over about 1.8 Å from its site. It has to repeat with the cell, so an order that doesn't fit is missed. Copies may not come within bonding distance, of about 1.25 single bonds, except by metal, Si or B atoms, or as bare P. Nothing here tests a layer against breaking up, or against a compound of the film.", "known_errors": ["Against 9 binding energies of H, O and small molecules on Ru, Rh and Ir, derived from measurements, the mean absolute error was 0.33 eV (29% of the mean size) in rev-vdW-DF2, 0.49 (43%) in r²SCAN+rVV10, 0.33 (29%) in optB88-vdW and 0.29 (25%) in RPBE. In rev-vdW-DF2, all of them were too strong. RPBE's error is mostly that of NH₃ and two alkanes, which it binds too weakly or not at all. In rev-vdW-DF2, 7 differences between them of over 0.2 eV (0.61 on average) were 25% off, and 100% had the right sign. So rev-vdW-DF2 missed our pass mark (0.2 eV and 25%, with differences under 50% off and 85% right in sign). Trends between faces are barely tested. No measured case had a halogen, a precursor or a large ligand, or was on Mo or a compound.", "Against the 7 densest layers seen in vacuum on Ru and Rh, the mean absolute error was 0.10 of a layer (17% of the mean size) in rev-vdW-DF2, 0.14 (23%) in r²SCAN+rVV10, 0.10 (17%) in optB88-vdW and 0.08 (14%) in RPBE. Ours end where one more molecule binds by under 30 kT, partly at assumed temperatures, and Cl's and Br's were 56% and 31% too dense in rev-vdW-DF2, though slow sticking may limit the measured ones. Against 2 measured falls of binding with coverage on Ru, the mean absolute error was 0.18 eV (41% of the mean size) in rev-vdW-DF2, 0.15 (34%) in r²SCAN+rVV10, 0.18 (40%) in optB88-vdW and 0.07 (16%) in RPBE. So rev-vdW-DF2 met our pass mark (20% in the layers, and 0.2 eV and 50% in the falls). No measured case was of a large ligand, or on Mo or a compound.", "For 42 random fragments and faces, a search twice as long from another seed differed by 0.010 eV a copy on average over 216 counts (4% of their mean change with coverage), and 0.24 at worst, where no atom of the slab had moved by over 0.8 Å. Where one had, it was 0.037 eV a copy on average over 69 counts (11% of their mean change with coverage), and 0.23 at worst.", "In 54 random cases with no spin in the narrower cells, VASP's r²SCAN+rVV10 gave the changes in a copy's mean energy with coverage within 0.011 eV of this program's on average (2.4% of their mean size), and 0.05 eV at worst."], "search": "At each count the learned potential PET-MAD began 80 to 112 relaxations, of ordered and random arrangements and of changes to the lowest. Another learned potential also ranked the lowest, with short anneals. DFT relaxed up to 4 of each count, and a lower one may exist.", "reaction": "HF(g) + SiH4(g) → SiF* + 2.5 H2(g)", "how_to_read": "A further copy's energy is the mean for those added since the row before. Structures have z from the clean slab's highest atom. Only the last listed copy vibrates, with everything else still, and it needn't be a typical one.", "clean_face_in_rev-vdW-DF2": {"sides_Å": [[14.3, 0.0], [-4.64, 10.68]], "repeats_of_its_smallest_cell": 3, "work_function_eV": 4.94, "highest_atoms_Å": "Si 5.92 6.02 -2.36; Si 2.70 2.46 -2.36; Si 9.14 9.58 -2.36; Si 8.87 4.92 -1.91; Si 5.65 1.36 -1.91; Si -2.21 8.48 -1.91; Si 10.40 1.93 -1.41; Si 2.54 9.04 -1.41; Si -0.68 5.49 -1.41; Ta 6.73 8.53 -1.60; Ta 3.51 4.97 -1.60; Ta 0.29 1.41 -1.60; Ta 6.55 3.79 -1.23; Ta 3.32 0.23 -1.23; Ta 9.77 7.35 -1.23; Ta 7.91 0.91 -0.78; Ta 0.05 8.03 -0.78; Ta 11.13 4.47 -0.78; Si 12.21 0.26 -0.68; Si 4.35 7.38 -0.68; Si 1.12 3.83 -0.68; Si 7.38 6.23 -0.38; Si 4.16 2.67 -0.38; Si -3.71 9.79 -0.38; Si 4.90 9.77 -0.04; Si 1.68 6.21 -0.05; Si 12.76 2.65 -0.04; Si 8.87 3.31 0.00; Si 1.00 10.43 0.00; Si -2.22 6.87 0.00"}, "layers": [{"copies": 1, "per_nm²": 0.7, "each_further_copy_eV": {"rev-vdW-DF2": -1.77, "r²SCAN+rVV10": -1.83, "optB88-vdW": -1.67, "RPBE": -1.31, "range": "0.52 eV, 32% of their mean size (0.16 eV without RPBE)", "signs": "agree"}, "in_rev-vdW-DF2": {"copies_by_their_bonds": {"Si to 2 Si and 2 Ta": 1}, "bonds_to_the_slab_Å": {"Si–Si": "2.39 to 2.43", "Si–Ta": "2.65 to 2.70"}, "mean_bader_charge_e": -0.3, "work_function_eV": 5.07, "largest_move_of_a_slab_atom_Å": 0.13, "the_last_copy's_wavenumbers_cm-1": "115 122 213 219 274 819", "structure_Å": "F 1.74 1.80 1.95; Si 2.09 1.96 0.38"}}, {"copies": 3, "per_nm²": 2.0, "each_further_copy_eV": {"rev-vdW-DF2": -1.84, "r²SCAN+rVV10": -1.91, "optB88-vdW": -1.73, "RPBE": -1.38, "range": "0.53 eV, 31% of their mean size (0.18 eV without RPBE)", "signs": "agree"}, "mean_of_all_copies_eV": {"rev-vdW-DF2": -1.82, "r²SCAN+rVV10": -1.89, "optB88-vdW": -1.71, "RPBE": -1.35}, "in_rev-vdW-DF2": {"copies_by_their_bonds": {"Si to 2 Si and 2 Ta": 3}, "bonds_to_the_slab_Å": {"Si–Si": "2.37 to 2.42", "Si–Ta": "2.65 to 2.73"}, "to_the_nearest_other_copy_Å": "4.67", "mean_bader_charge_e": -0.27, "work_function_eV": 5.28, "largest_move_of_a_slab_atom_Å": 0.14, "the_last_copy's_wavenumbers_cm-1": "114 123 213 227 283 821", "structure_Å": "F 1.71 1.82 1.94; Si 2.10 1.99 0.39; F 4.93 5.37 1.94; Si 5.32 5.55 0.39; F 8.15 8.93 1.94; Si 8.55 9.11 0.39"}}, {"copies": 6, "per_nm²": 3.9, "each_further_copy_eV": {"rev-vdW-DF2": -1.76, "r²SCAN+rVV10": -1.82, "optB88-vdW": -1.66, "RPBE": -1.32, "range": "0.50 eV, 30% of their mean size (0.16 eV without RPBE)", "signs": "agree"}, "mean_of_all_copies_eV": {"rev-vdW-DF2": -1.79, "r²SCAN+rVV10": -1.85, "optB88-vdW": -1.68, "RPBE": -1.34}, "in_rev-vdW-DF2": {"copies_by_their_bonds": {"Si to 2 Si and 2 Ta": 6}, "bonds_to_the_slab_Å": {"Si–Si": "2.40 to 2.48", "Si–Ta": "2.62 to 2.77"}, "to_the_nearest_other_copy_Å": "3.37", "mean_bader_charge_e": -0.25, "work_function_eV": 5.56, "largest_move_of_a_slab_atom_Å": 0.14, "the_last_copy's_wavenumbers_cm-1": "103 117 205 210 265 831", "structure_Å": "F 4.79 5.26 2.00; Si 5.14 5.38 0.43; F 1.57 1.70 2.00; Si 1.92 1.82 0.43; F 8.01 8.82 2.00; Si 8.36 8.94 0.43; F 9.52 5.84 2.43; Si 9.26 5.55 0.86; F 6.30 2.28 2.43; Si 6.04 1.99 0.86; F -1.56 9.40 2.43; Si -1.82 9.11 0.86"}}, {"copies": 9, "per_nm²": 5.9, "mean_of_all_copies_eV": {"rev-vdW-DF2": -1.62, "r²SCAN+rVV10": -1.68, "optB88-vdW": -1.53, "RPBE": -1.15}, "in_rev-vdW-DF2": {"copies_by_their_bonds": {"Si to 2 Si and 2 Ta": 5, "Si to 2 Si and 1 Ta": 1, "Si to 3 Si and 1 Ta": 1, "Si to 1 Si and 2 Ta": 1, "Si to 1 Si and 1 Ta": 1}, "bonds_to_the_slab_Å": {"Si–Si": "2.27 to 2.78", "Si–Ta": "2.57 to 3.21"}, "to_the_nearest_other_copy_Å": "2.26 to 3.35", "contacts_of_bonding_length_between_copies": {"Si–Si": 3}, "mean_bader_charge_e": -0.16, "work_function_eV": 5.85, "largest_move_of_a_slab_atom_Å": 0.88, "the_last_copy_is_bonded": "Si to 1 Si and 1 Ta", "the_last_copy's_wavenumbers_cm-1": "107 149 197 250 391 850", "structure_Å": "F 4.89 5.28 2.00; Si 5.27 5.46 0.44; F 8.93 0.73 2.85; Si 9.36 1.03 1.33; F -1.48 9.49 2.42; Si -1.80 9.20 0.86; F 6.32 2.27 2.43; Si 6.06 1.95 0.87; F 7.87 8.91 1.98; Si 8.32 9.04 0.44; F 1.61 1.63 2.01; Si 1.98 1.81 0.45; F 12.34 2.01 2.36; Si 11.48 2.05 0.98; F 10.25 7.38 2.60; Si 9.76 6.52 1.31; F 10.11 3.72 3.18; Si 9.84 4.30 1.70"}}, {"copies": 12, "per_nm²": 7.9, "mean_of_all_copies_eV": {"rev-vdW-DF2": -1.58, "r²SCAN+rVV10": -1.64, "optB88-vdW": -1.51, "RPBE": -1.11}, "in_rev-vdW-DF2": {"copies_by_their_bonds": {"Si to 2 Si and 2 Ta": 3, "Si to 2 Si and 1 Ta": 3, "Si to 2 Si": 3, "Si to 3 Si and 2 Ta": 3}, "bonds_to_the_slab_Å": {"Si–Si": "2.36 to 2.83", "Si–Ta": "2.60 to 2.73"}, "to_the_nearest_other_copy_Å": "2.36 to 2.92", "contacts_of_bonding_length_between_copies": {"Si–Si": 3}, "mean_bader_charge_e": -0.14, "work_function_eV": 6.08, "largest_move_of_a_slab_atom_Å": 0.29, "the_last_copy_is_bonded": "Si to 3 Si and 2 Ta", "the_last_copy's_wavenumbers_cm-1": "122 143 230 238 276 838", "structure_Å": "F 9.46 5.93 2.45; Si 9.23 5.62 0.89; F -1.63 9.49 2.45; Si -1.85 9.18 0.89; F 6.24 2.37 2.45; Si 6.01 2.06 0.89; F 8.73 0.98 2.94; Si 9.27 1.32 1.46; F -2.35 4.54 2.94; Si -1.82 4.88 1.46; F 0.87 8.10 2.94; Si 1.41 8.44 1.46; F 12.27 0.72 2.77; Si 11.63 1.30 1.42; F 1.18 4.28 2.77; Si 0.54 4.86 1.42; F 4.40 7.84 2.77; Si 3.76 8.42 1.42; F 4.78 5.05 2.00; Si 5.15 5.17 0.44; F 8.00 8.61 2.00; Si 8.37 8.73 0.44; F 1.56 1.49 2.00; Si 1.93 1.61 0.44"}}, {"copies": 15, "per_nm²": 9.8, "each_further_copy_eV": {"rev-vdW-DF2": -0.69, "r²SCAN+rVV10": -0.74, "optB88-vdW": -0.65, "RPBE": -0.07, "range": "0.67 eV, 125% of their mean size (0.09 eV without RPBE)", "signs": "agree"}, "mean_of_all_copies_eV": {"rev-vdW-DF2": -1.4, "r²SCAN+rVV10": -1.46, "optB88-vdW": -1.34, "RPBE": -0.9}, "in_rev-vdW-DF2": {"copies_by_their_bonds": {"Si to 2 Si and 1 Ta": 3, "Si to 3 Si and 2 Ta": 3, "Si to 1 Si and 1 Ta": 3, "Si to 2 Si and 2 Ta": 2, "Si to 2 Si": 2, "Si to 1 Si": 1, "Si to 3 Si": 1}, "bonds_to_the_slab_Å": {"Si–Si": "2.27 to 2.93", "Si–Ta": "2.53 to 2.76"}, "to_the_nearest_other_copy_Å": "2.33 to 2.79", "contacts_of_bonding_length_between_copies": {"Si–Si": 10}, "mean_bader_charge_e": -0.11, "work_function_eV": 6.19, "largest_move_of_a_slab_atom_Å": 0.55, "the_last_copy_is_bonded": "Si to 2 Si and 1 Ta", "the_last_copy's_wavenumbers_cm-1": "119 169 214 252 316 848", "structure_Å": "F 8.72 0.81 2.91; Si 9.28 1.12 1.43; F 4.22 4.96 1.95; Si 4.85 5.19 0.48; F 1.79 9.83 3.71; Si 1.62 9.14 2.27; F -1.49 9.78 2.39; Si -1.77 9.39 0.85; F 1.56 1.52 2.01; Si 1.93 1.68 0.45; F 9.86 3.81 2.96; Si 9.81 4.73 1.62; F 4.49 7.61 2.72; Si 3.69 8.26 1.48; F 1.32 4.16 2.79; Si 0.77 4.99 1.53; F 12.24 0.65 2.83; Si 11.62 1.26 1.48; F 7.67 8.68 1.93; Si 8.27 8.82 0.43; F -1.96 4.51 2.90; Si -1.64 4.82 1.34; F -0.89 7.22 3.04; Si 0.25 7.30 1.87; F 10.08 7.98 2.80; Si 10.22 7.02 1.52; F 6.16 2.18 2.42; Si 5.99 1.92 0.84; F 6.83 4.87 2.76; Si 7.35 4.84 1.24"}}, {"copies": 18, "per_nm²": 11.8, "mean_of_all_copies_eV": {"rev-vdW-DF2": -1.28, "r²SCAN+rVV10": -1.33, "optB88-vdW": -1.23, "RPBE": -0.74}, "in_rev-vdW-DF2": {"copies_by_their_bonds": {"Si to 1 Si": 4, "Si to 2 Si and 1 Ta": 4, "Si to 2 Si and 2 Ta": 2, "Si to 2 Si": 2, "Si to 1 Si and 2 Ta": 2, "Si to 1 Si and 1 Ta": 2, "Si to 3 Si and 1 Ta": 1, "Si to 2 Si and 3 Ta": 1}, "bonds_to_the_slab_Å": {"Si–Si": "2.31 to 2.85", "Si–Ta": "2.52 to 2.89"}, "to_the_nearest_other_copy_Å": "2.30 to 2.68", "contacts_of_bonding_length_between_copies": {"Si–Si": 17}, "mean_bader_charge_e": -0.07, "work_function_eV": 6.22, "largest_move_of_a_slab_atom_Å": 1.49, "the_last_copy_is_bonded": "Si to 1 Si and 1 Ta", "the_last_copy's_wavenumbers_cm-1": "135 156 209 273 317 756", "structure_Å": "F 9.72 6.66 2.42; Si 9.48 6.06 0.94; F 13.26 2.01 3.65; Si 12.20 1.90 2.44; F -3.42 8.95 3.08; Si -2.60 9.02 1.72; F 2.68 5.89 3.85; Si 2.12 6.59 2.53; F 0.38 10.09 2.53; Si -0.49 9.78 1.17; F 6.96 4.68 2.73; Si 7.45 4.73 1.22; F 1.49 0.75 2.23; Si 1.24 1.70 0.90; F 7.70 1.92 3.04; Si 8.63 1.37 1.86; F 8.26 9.10 1.94; Si 8.57 8.99 0.36; F 3.37 9.54 3.44; Si 3.35 8.53 2.16; F 4.45 4.73 2.01; Si 4.73 4.21 0.51; F 6.30 7.28 2.17; Si 5.40 8.04 1.06; F 6.04 9.80 3.65; Si 5.97 10.91 2.49; F 5.35 1.83 1.92; Si 5.47 1.53 0.31; F 9.74 4.09 3.18; Si 10.53 3.46 1.92; F -0.92 7.63 3.16; Si -0.07 7.05 1.87; F 1.11 4.07 3.08; Si 0.39 3.71 1.68; F -2.13 5.14 3.15; Si -1.56 5.09 1.61"}}, {"copies": 19, "per_nm²": 12.4, "mean_of_all_copies_eV": {"rev-vdW-DF2": -1.23, "r²SCAN+rVV10": -1.28, "optB88-vdW": -1.17, "RPBE": -0.69}, "in_rev-vdW-DF2": {"copies_by_their_bonds": {"Si to 1 Si": 5, "Si to 3 Si and 2 Ta": 3, "Si to 1 Si and 1 Ta": 2, "Si to 2 Si and 1 Ta": 2, "Si to 3 Si and 1 Ta": 2, "Si to 2 Si and 2 Ta": 2, "Si to 4 Si and 2 Ta": 1, "Si to 2 Si": 1, "Si to 1 Ta": 1}, "bonds_to_the_slab_Å": {"Si–Si": "2.34 to 2.91", "Si–Ta": "2.56 to 3.20"}, "to_the_nearest_other_copy_Å": "2.31 to 2.57", "contacts_of_bonding_length_between_copies": {"Si–Si": 16}, "mean_bader_charge_e": -0.09, "work_function_eV": 6.42, "largest_move_of_a_slab_atom_Å": 0.88, "the_last_copy_is_bonded": "Si to 1 Ta", "the_last_copy's_wavenumbers_cm-1": "141 197 202 284 374 792", "structure_Å": "F -2.66 6.78 3.94; Si -2.12 7.45 2.59; F 0.92 10.44 4.21; Si 0.87 9.80 2.73; F -0.58 4.89 2.15; Si -0.83 5.09 0.55; F 3.76 7.25 3.47; Si 3.70 7.65 1.91; F -3.81 10.13 3.40; Si -2.89 9.62 2.18; F 3.65 1.60 2.54; Si 3.67 0.21 1.67; F 3.73 10.42 3.19; Si 3.06 9.93 1.75; F 2.44 4.32 2.33; Si 2.67 4.01 0.78; F 9.41 6.61 2.33; Si 9.38 5.88 0.89; F 10.44 4.48 3.14; Si 10.92 3.63 1.85; F 6.19 2.47 2.45; Si 6.20 2.26 0.86; F 1.08 1.56 1.85; Si 1.79 1.76 0.38; F 5.10 4.86 2.06; Si 5.34 5.23 0.49; F 8.42 9.30 1.88; Si 8.58 9.08 0.27; F 6.74 7.52 2.42; Si 5.92 7.65 1.03; F 8.53 2.36 3.34; Si 9.16 1.84 1.94; F 13.59 2.22 3.66; Si 12.57 2.07 2.43; F 6.33 10.14 3.73; Si 6.37 10.99 2.38; F 1.07 6.66 3.02; Si 0.16 7.69 2.14"}}, {"copies": 20, "per_nm²": 13.1, "mean_of_all_copies_eV": {"rev-vdW-DF2": -1.17, "r²SCAN+rVV10": -1.23, "optB88-vdW": -1.11, "RPBE": -0.63}, "in_rev-vdW-DF2": {"copies_by_their_bonds": {"Si to 1 Si": 5, "Si to 2 Si and 2 Ta": 3, "Si to 2 Si and 1 Ta": 3, "Si to 1 Si and 1 Ta": 2, "Si to 3 Si and 1 Ta": 2, "Si to 3 Si and 2 Ta": 2, "Si to 4 Si and 2 Ta": 1, "Si to 2 Si": 1, "Si to 1 Ta": 1}, "bonds_to_the_slab_Å": {"Si–Si": "2.33 to 2.93", "Si–Ta": "2.54 to 3.24"}, "to_the_nearest_other_copy_Å": "2.31 to 2.60", "contacts_of_bonding_length_between_copies": {"Si–Si": 20}, "mean_bader_charge_e": -0.09, "work_function_eV": 6.33, "largest_move_of_a_slab_atom_Å": 0.85, "the_last_copy_is_bonded": "Si to 1 Ta", "the_last_copy's_wavenumbers_cm-1": "141 194 203 287 376 790", "structure_Å": "F -2.58 6.63 3.93; Si -2.12 7.42 2.61; F 0.83 10.42 4.26; Si 0.81 9.82 2.77; F -0.61 4.91 2.14; Si -0.86 5.05 0.54; F 3.74 7.26 3.47; Si 3.63 7.68 1.92; F -3.88 10.10 3.43; Si -2.93 9.58 2.23; F 3.56 1.58 2.55; Si 3.60 0.18 1.69; F 3.69 10.40 3.22; Si 2.96 9.93 1.78; F 2.21 4.29 2.31; Si 2.61 4.00 0.79; F 9.54 6.86 2.38; Si 9.53 6.09 0.95; F 10.26 4.46 3.09; Si 10.86 3.65 1.82; F 6.09 2.28 2.50; Si 6.10 2.07 0.90; F 1.02 1.54 1.84; Si 1.76 1.73 0.39; F 4.70 4.80 2.00; Si 5.13 5.36 0.51; F 8.40 9.32 1.85; Si 8.60 9.12 0.25; F 6.73 7.53 2.37; Si 5.84 7.67 1.01; F 8.48 2.33 3.30; Si 9.14 1.66 1.99; F 13.51 2.30 3.66; Si 12.52 2.09 2.42; F 6.37 10.06 3.75; Si 6.39 10.94 2.42; F 7.18 4.78 2.80; Si 7.60 4.67 1.27; F 1.07 6.67 3.04; Si 0.15 7.69 2.16"}}], "denser_layers": "With 22 copies DFT's relaxations left no such layer: a copy broke up (1 start). So the last row is where the search ended, and a real layer may saturate before or after it.", "unevenness": "In rev-vdW-DF2 these counts lie above patches of a thinner and a denser layer: 9 (0.32 eV a cell). Either the copies gather into islands, or the denser layer rebuilds the face, or the cell or the search missed a lower arrangement.", "lower_structures": ["In rev-vdW-DF2, with 19 in the cell, a start in which a copy broke up ended 0.48 eV a cell lower, so that layer is at best metastable."], "whether_the_methods_agree_on_further_copies": {"margin_eV": 0.05, "on_each_member's_sign": {"agree": 4, "disagree": 0}, "on_each_pair's_order": {"agree": 5, "disagree": 0, "too_close_to_tell": 1}}, "doubts": ["Some of these results are doubtful; see the notes after them."], "notes_on_the_results": {"doubts": ["With 9, 18, 19, 20 in the cell, atoms of the slab move by up to 1.5 Å, which the listed structures don't show. So those energies include a lifting of atoms or a rebuilding of the face, which wasn't searched for itself. They can lie several eV a cell above the lowest, so no further copy's energy is listed between such a row and the next."]}, "run_times": ["a search for a fragment's layers with the learned potential PET-MAD (135 atoms): 3,880 s on 16 vCPUs (AMD EPYC).", "anneals by molecular dynamics, and relaxations with a learned potential, and not DFT, 10 runs (89 to 131 atoms): 103 to 176 s each on one shared H100.", "relaxations with a learned potential, and not DFT, 10 runs (89 to 131 atoms): 1 to 2 s each on one shared H100.", "rev-vdW-DF2 relaxation of a slab in our DFT code, 37 runs (87 to 131 atoms): 36 to 378 s each on 16 vCPUs (AMD EPYC, Intel Xeon).", "rev-vdW-DF2 single point on a slab in our DFT code, with a search for lower electronic states, 11 runs (87 to 127 atoms): 24 to 385 s each on 16 vCPUs (AMD EPYC).", "r²SCAN+rVV10 single point on a slab in our DFT code, with a search for lower electronic states, 10 runs (87 to 127 atoms): 135 to 284 s each on 16 vCPUs (AMD EPYC).", "optB88-vdW single point on a slab in our DFT code, with a search for lower electronic states, 10 runs (87 to 127 atoms): 43 to 89 s each on 16 vCPUs (AMD EPYC, Intel Xeon).", "RPBE single point on a slab in our DFT code, with a search for lower electronic states, 10 runs (87 to 127 atoms): 44 to 69 s each on 16 vCPUs (AMD EPYC).", "rev-vdW-DF2 force constants of an adsorbate by finite differences in our DFT code, 9 runs (89 to 127 atoms): 176 to 263 s each on 16 vCPUs (AMD EPYC)."]}